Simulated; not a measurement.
{"reaction": "S(OMe)2 → SH(OMe) + HCHO", "what": "β-Hydride elimination from OMe in dimethoxosulfur, in the gas", "ligands": {"OMe": "methoxo"}, "about": "Each species is calculated as one uncharged molecule in vacuum, in its lowest form found, whatever its form in a real solid, liquid or vapour. Molecules are chosen to fill series, and some have never been made.", "series": ["β-Hydride elimination from OMe in M(OMe)2, in the gas", "β-Hydride elimination from X in SX2, in the gas"], "method": {"program": "The DFT code, in Gaussian basis sets, with all electrons and scalar relativity (X2C).", "structures": "Shapes, conformers and spins were searched with the learned potential OrbMol-v2. The lowest few of each spin were then relaxed in PBE0-D3(BJ), which also gave the harmonic vibrations. That used x2c-TZVPPall on C and H, and the energies' basis on other atoms.", "energies": "Single points on those structures, each with a search for lower electronic states, in x2c-TZVPPall (quadruple zeta from K on) with added diffuse functions, and with no counterpoise correction. Open shells are unrestricted, and so is a singlet where that lowers it. Each species has the spin that is lowest in ωB97M-V, which is the main method. ωB97M(2) is a double hybrid.", "CCSD(T)": "On restricted Hartree–Fock orbitals, in x2c-TZVPPall, plus MP2's change on going to x2c-QZVPPall with added diffuse functions. Hf to Hg instead have cc-pwCVTZ-PP and cc-pwCVQZ-PP, with core potentials. The valence is correlated, with any shells just under it, and the rest is frozen. It isn't extrapolated to a complete basis.", "thermal_terms": "An ideal gas at 1 bar, of rigid rotors with PBE0-D3(BJ)'s unscaled harmonic vibrations. The entropy of modes under about 100 cm⁻¹ is damped by Grimme's formula. Only one conformer counts, so entropies and free energies of floppy molecules are rough. All the methods share these terms, and the spin–orbit shift.", "charges_and_bond_orders": "Intrinsic charges and spin populations come from the DFT code's own form of intrinsic atomic orbitals, and bond orders are Wiberg–Mayer indices in similar orbitals.", "spin_orbit_coupling": "Only degenerate radicals' first-order lowering is counted, from their PBE0 orbitals, or for a free atom from the DFT code's built-in PBE atom."}, "check_against_measurements": "This kind of step is unchecked, as the check had no such case. On 16 measured enthalpies of reductive elimination (of H2, CH4, SiH4 or a halogen, mostly from groups 13 and 14), ωB97M-V is off by a mean of 11 kJ/mol (3.7%), and passes the marks that were set beforehand.", "check_of_the_search": "Of 139 random reactions that were searched again, with 2.5 times the effort and other random starts, 0 of 263 species and 2 of 32 saddles came out over 4 kJ/mol lower. The largest fall in a barrier was 41 kJ/mol (13%). The reaction enthalpies moved by a mean of 0.1 kJ/mol (0.04%). That leaves out 1 whose repeat hadn't ended.", "doubts": ["Some of these results are doubtful; see the notes after them."], "products_less_reactants": {"enthalpy_at_298_K_kJ_per_mol": {"ωB97M-V": 41.5, "PBE0-D3(BJ)": 49.2, "r²SCAN-D4": 49.1, "ωB97M(2)": 40.1, "CCSD(T)": 35.0}, "agreement": "The 5 values agree on its sign. They span 14 kJ/mol, or 34% of ωB97M-V's.", "its_parts_kJ_per_mol": {"ωB97M-V electronic energy": 58.5, "spin–orbit shift": 0.0, "PBE0-D3(BJ) zero-point energy": -20.5, "heating to 298 K": 3.4}, "PBE0-D3(BJ)_entropy_at_298_K_J_per_mol_K": 163, "ωB97M-V_Gibbs_energy_at_1_bar_kJ_per_mol": {"298 K": -7, "500 K": -41, "700 K": -75}, "D3(BJ)_dispersion's_part_of_PBE0's_value_kJ_per_mol": 6.0}, "barrier": {"path": "One step, in the reactant's spin, in which a hydrogen moves from the ligand's β carbon to the centre, through a four-membered ring. No other mechanism was searched, and one may be faster.", "search": "It's the lowest found in 24 tries with the learned potential OrbMol-v2, refined in PBE0-D3(BJ). It was followed downhill to both sides in PBE0-D3(BJ) too.", "check_against_measurements": "This reaction counts as unchecked, as the check had too few cases like it. A check on 9 measured activation energies (of β-hydride elimination from alkyls of B, Al and Ga, and of the decay of SiH4, Si2H6 and GeH4) missed its marks, as only 5 gave a saddle in PBE0. With ωB97M-V added for such saddles, 9 of the same cases give one, and ωB97M-V is off by a mean of 10 kJ/mol (6.3%), and most on Si2H6, whose saddle lies under its products. Its changes between like molecules are 83% off, and too few are clear for a verdict.", "from_the_separate_reactants_to_the_saddle_without_tunnelling": {"enthalpy_at_298_K_kJ_per_mol": {"ωB97M-V": 345.7, "PBE0-D3(BJ)": 314.9, "r²SCAN-D4": 294.0, "ωB97M(2)": 343.6, "CCSD(T)": 324.0}, "agreement": "The 5 values agree on its sign. They span 52 kJ/mol, or 15% of ωB97M-V's.", "its_parts_kJ_per_mol": {"ωB97M-V electronic energy": 363.2, "spin–orbit shift": 0.0, "PBE0-D3(BJ) zero-point energy": -16.8, "heating to 298 K": -0.7}, "PBE0-D3(BJ)_entropy_at_298_K_J_per_mol_K": 1, "ωB97M-V_Gibbs_energy_at_1_bar_kJ_per_mol": {"298 K": 345, "500 K": 345, "700 K": 346}, "D3(BJ)_dispersion's_part_of_PBE0's_value_kJ_per_mol": -0.5}, "saddle_in_PBE0-D3(BJ)": {"imaginary_wavenumber_cm⁻¹": 819, "breaking": [{"bond": "C–H", "length_Å": 1.945, "order": 0.2}, {"bond": "S–O", "length_Å": 1.616, "order": 0.87}], "forming": [{"bond": "S–H", "length_Å": 1.448, "order": 0.63}], "moving_hydrogen's_intrinsic_charge_e": -0.01, "centre's_intrinsic_charge_e": 0.84, "atoms_Å": "S 0.000 0.000 0.000; C -1.519 -1.912 -0.154; O -0.830 -1.150 0.774; H -1.922 -2.811 0.299; H -0.105 -0.954 -1.085; H -2.193 -1.357 -0.796; C -1.059 2.316 -0.618; O -0.666 1.049 -1.127; H -0.592 2.514 0.350; H -2.144 2.352 -0.507; H -0.741 3.070 -1.338"}}, "rates": {"method": "Transition-state theory for this one path, with no tunnelling or recrossing. It's capped where the step or its reverse would outrun the collisions of hard spheres 5 Å across. It's the forward rate alone, in the high-pressure limit, so a small molecule at a reactor's pressure can be far slower, and a surface far faster. The rates aren't checked against measurements, and an error of 10 kJ/mol changes one 8-fold at 300 °C. The methods share their entropies, whose error can be tenfold too, and isn't in the spread.", "200 °C": {"log10_of_the_rate_per_s": {"ωB97M-V": -25.1, "PBE0-D3(BJ)": -21.8, "r²SCAN-D4": -19.4, "ωB97M(2)": -24.9, "CCSD(T)": -22.8}, "spread_across_methods_in_powers_of_ten": 5.7, "in_ωB97M-V": {"set_by": "the saddle", "ΔH_kJ_per_mol": 346, "log10_of_the_prefactor_of_exp(−ΔH/RT)_per_s": 13.0}}, "300 °C": {"log10_of_the_rate_per_s": {"ωB97M-V": -18.4, "PBE0-D3(BJ)": -15.6, "r²SCAN-D4": -13.7, "ωB97M(2)": -18.2, "CCSD(T)": -16.4}, "spread_across_methods_in_powers_of_ten": 4.7, "in_ωB97M-V": {"set_by": "the saddle", "ΔH_kJ_per_mol": 346, "log10_of_the_prefactor_of_exp(−ΔH/RT)_per_s": 13.1}}, "400 °C": {"log10_of_the_rate_per_s": {"ωB97M-V": -13.7, "PBE0-D3(BJ)": -11.3, "r²SCAN-D4": -9.7, "ωB97M(2)": -13.5, "CCSD(T)": -12.0}, "spread_across_methods_in_powers_of_ten": 4.0, "in_ωB97M-V": {"set_by": "the saddle", "ΔH_kJ_per_mol": 346, "log10_of_the_prefactor_of_exp(−ΔH/RT)_per_s": 13.1}}}, "species": [{"species": "S(OMe)2", "name": "dimethoxosulfur", "formula": "C2H6O2S", "spin": "singlet", "starts_relaxed": {"by the learned potential": 32, "by DFT, until clearly higher": 1}, "in_PBE0-D3(BJ)": {"bonds_to_the_centre": [{"ligand": "OMe", "count": 2, "distances_Å": {"S–O": 1.628}, "bond_order": 0.91, "relaxed_force_constant_N_per_m": 409, "ligand's_intrinsic_charge_e": -0.31}], "angles_degrees": {"O–S–O": [104]}, "centre's_charge_e": {"intrinsic": 0.62, "Bader": 1.14}, "dipole_moment_D": 1.28, "highest_filled_level_eV": -6.36, "orbital_gap_eV": 6.22, "zero_point_energy_kJ_per_mol": 224.3, "entropy_at_298_K_J_per_mol_K": 341, "strongest_harmonic_infrared_bands_[cm⁻¹,km/mol]": [[758, 144], [1036, 211], [1059, 58], [3044, 83], [3127, 38]], "atoms_Å": "S 0.000 0.000 0.000; C -1.549 -1.836 -0.960; O -1.439 -0.762 -0.026; H -0.745 -2.559 -0.809; H -1.514 -1.458 -1.983; H -2.514 -2.306 -0.776; C -0.804 2.183 -1.130; O -0.052 0.982 -1.298; H -0.454 2.735 -0.257; H -1.866 1.957 -1.019; H -0.647 2.772 -2.033"}}, {"species": "SH(OMe)", "name": "hydrido(methoxo)sulfur", "formula": "CH4OS", "spin": "singlet", "starts_relaxed": {"by the learned potential": 32, "by DFT, until clearly higher": 3}, "in_PBE0-D3(BJ)": {"bonds_to_the_centre": [{"ligand": "H", "count": 1, "distances_Å": {"S–H": 1.352}, "bond_order": 0.95, "relaxed_force_constant_N_per_m": 392, "ligand's_intrinsic_charge_e": 0.1}, {"ligand": "OMe", "count": 1, "distances_Å": {"S–O": 1.647}, "bond_order": 0.91, "relaxed_force_constant_N_per_m": 402, "ligand's_intrinsic_charge_e": -0.3}], "angles_degrees": {"H–S–O": [99]}, "centre's_charge_e": {"intrinsic": 0.2, "Bader": 0.6}, "dipole_moment_D": 1.69, "highest_filled_level_eV": -7.0, "orbital_gap_eV": 6.26, "zero_point_energy_kJ_per_mol": 133.8, "entropy_at_298_K_J_per_mol_K": 285, "strongest_harmonic_infrared_bands_[cm⁻¹,km/mol]": [[750, 35], [1006, 33], [1085, 82], [3028, 41], [3103, 29]], "atoms_Å": "S 0.000 0.000 0.000; H -0.365 1.293 0.147; C 1.490 0.493 -2.053; O 0.233 -0.013 -1.630; H 1.566 1.566 -1.852; H 1.540 0.320 -3.128; H 2.311 -0.026 -1.554"}}, {"species": "HCHO", "name": "formaldehyde", "formula": "CH2O", "smiles": "C=O", "spin": "singlet"}], "notes_on_the_results": {"doubts": ["In ωB97M-V, the saddle is a mixture of spins (⟨S²⟩ is 0.32, against 0.00 for a pure singlet), and its energy isn't corrected for that."]}, "run_times": ["search over shapes, conformers and spins, with the learned potential OrbMol-v2, 3 runs (4 to 11 atoms): 12 to 22 s each on 4 vCPUs (AMD EPYC, Intel Xeon).", "PBE0-D3(BJ) relaxations and vibrations, in the DFT code, 3 runs (4 to 11 atoms): 8 to 54 s each on 4 vCPUs (AMD EPYC).", "single points in four functionals, with PBE0's charges and bond orders, in the DFT code, 4 runs (4 to 11 atoms): 11 to 90 s each on 4 vCPUs (AMD EPYC).", "CCSD(T) in a triple-zeta basis, and MP2 in a quadruple-zeta one, in the DFT code, 3 runs (7 to 11 atoms): 15 to 50 s each on 8 vCPUs (AMD EPYC).", "CCSD(T) in a triple-zeta basis, and MP2 in a quadruple-zeta one, in the DFT code (4 atoms): 4 s on 4 vCPUs (AMD EPYC).", "search for the saddle point, with the learned potential OrbMol-v2 (11 atoms): 159 s on 4 vCPUs (AMD EPYC).", "PBE0-D3(BJ) saddle search and vibrations, in the DFT code (11 atoms): 267 s on 4 vCPUs (AMD EPYC)."]}